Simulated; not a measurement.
{"formula": "Sc4Zn3Al", "space_group": "R-3m", "property": "optical response and colour of a metal", "method": {"name": "r²SCAN", "program": "dft", "known_error": "In our tests on 21 metals, its reflectance near 633 nm missed the measured one by 4 percentage points in the median, but by 19 to 28 in copper, TiN and AuAl₂, and in an earlier test by 38 in VN."}, "notes": ["The spectrum is that of independent particles, without local fields or spin–orbit coupling. The free electrons' damping isn't calculated, but taken as 0.1 eV. The transitions between bands are smeared by 0.1 eV, and their lifetimes, which would smooth peaks and dips, are left out.", "A reflectance is a flat surface's at normal incidence, and the colour is that of its mirror reflection in daylight. They and ε are means over polarisations. The film is free-standing and has that mean ε, and the sunlight is AM1.5G. The sphere is far smaller than the wavelength, and a value for a range is a mean over photon energy.", "The lowest plasmon is taken as the first energy at which ε₁ rises through zero with an ε₂ under 2, or under 5 if that zero is sharp. The strongest peak of energy loss can lie far higher. Over 8 eV ε₁ often grazes zero, so the plasmon can be many eV wide, and another zero could have counted. Its energy hasn't been tested against measurement."], "values": {"unscreened_plasma_energy_of_free_electrons_eV": 3.54, "polarisation_of_plasmon_and_onset": "none, as they are those of the mean ε", "lowest_plasmon_eV": 13.97, "interband_onset_eV": null, "reflectance_percent": {"450 nm": 48, "550 nm": 52, "633 nm": 55, "650 nm": 55}, "permittivity_at_633_nm": {"ε1": 0.18, "ε2": 22}, "interband_ε2": {"0.5 eV": 13, "0.75 eV": 5.0, "1 eV": 8.3, "1.25 eV": 18, "1.5 eV": 27, "2 eV": 21, "3 eV": 13, "5 eV": 7.6}, "colour_CIELAB": {"L*": 77, "a*": 1, "b*": 4, "C*": 4}, "sunlight_absorbed_by_an_opaque_piece_percent": 47, "daylight_through_a_10_nm_film_percent": 25, "width_of_hyperbolic_range_eV": 0.0, "absorption_of_a_small_sphere_in_water_um2_per_um3": {"400 to 700 nm": 16, "700 to 1350 nm": 4.5}, "mean_interband_ε2_from_800_to_2500_nm": 13}, "structure": {"cell": {"a": 4.729, "c": 23.178}, "sites": [["Sc", "6c", 0, 0, 0.1227], ["Sc", "6c", 0, 0, 0.3728], ["Zn", "3a", 0, 0, 0], ["Zn", "6c", 0, 0, 0.2478], ["Al", "3b", 0, 0, 0.5]], "relaxed_in": "r²SCAN", "starting_structure": "a calculated one from the Alexandria database"}, "ground_state": {"method": "r²SCAN", "program": "dft", "energy_above_hull_meV_per_atom": 0, "magnetic_order": "none"}, "notes_on_the_results": {"notes": ["The free electrons' plasma energy is 3.54 eV (3.5 across c and 3.6 along c). The mean ε₁ first rises through zero at 0.86 eV, but with an ε₂ of 7.9 that is too damped to count as a plasmon. The lowest zero that is sharp, or has little loss, is the plasmon at 13.97 eV.", "Up to 8 eV, the mean ε₂ of the transitions between bands has local peaks of 27 at 1.5 eV and 11 at 6.0 eV. It is already over 1 at 0.3 eV, the lowest energy that is looked at, so no onset is given. A clear window, in which it stays under 1 just above the plasmon, is looked for only where the plasmon lies under 5 eV.", "Between 0.5 and 5 eV, a small sphere of it in water absorbs with its most prominent peak at 0.83 eV, where its cross-section for each volume is 11 μm² per μm³ and ε is −3.5 + 7.6i for the polarisation that absorbs most. By 5 eV that cross-section has risen further, to 60. The sphere's plasmon needs ε₁ near −3.5 and a small ε₂.", "From 4.62 eV to 4.68 eV, ε₁ is negative for one polarisation and positive for another. But to count as hyperbolic it has to be larger in size than ε₂ in both, and no such range is 0.05 eV wide. Within that stretch it comes nearest at 4.65 eV, where ε is −0.26 + 6.8i across c and 0.30 + 6.5i along c."]}, "run_times": {"this_property": ["r²SCAN single point with independent-particle optics (8 atoms, 500 k-points, 64 empty bands): 25 min on 4 vCPUs (AMD EPYC)."]}}